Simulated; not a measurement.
{"formula": "KLiMnN2", "space_group": "C2/m", "property": "magnetocrystalline anisotropy and orbital moments", "method": {"name": "r²SCAN with spin–orbit coupling, in the projected form, by second variation, summed by tetrahedra", "program": "dft", "known_error": "On 20 ferromagnetic metals in our tests, given their measured structures and orders, it had the measured easy direction for 16 and the anisotropy constant within a factor of two for 10, but another order can reverse its sign. r²SCAN has no unique form for spins that can tilt. On 60 random magnets with small cells, in the DFT code but with smearing, older PAW data and coarser k-meshes, the spin–orbit part in its multicollinear form, which we trust less, differed from the projected form's by a median of 21%, and had the other sign for 6. In the projected form, second variation came within 10% of self-consistent runs for 56 of the 58 of those that had both."}, "notes": ["In the calculated order, spins are opposed in all of the Mn–Mn pairs at 2.50 Å and in none at 3.30 Å. The real crystal's pattern can be another.", "The anisotropy is for 0 K, and includes the dipolar energy. We haven't tested the orbital moments against measurements.", "An element's sites are numbered as they come in the structure.", "The remaining notes are on the crystal's structure and ground state.", "r²SCAN can give a metal moments that are too large, or that the real one lacks, and can choose the wrong order."], "caution": "The crystal's structure or ground state is in some doubt; see the notes after the results.", "values": {"anisotropy_constant_MJ_per_m3": 0.13, "anisotropy_energy_meV_per_magnetic_atom": 0.054, "easy_axis": "b", "hard_axis": "[1 0 −0.79]", "direction_is_clear_of_the_k_point_error": false, "orbital_moments_μB": {"spins along b": {"Mn": -0.007, "N1": 0.001}, "spins along [0.47 0 1]": {"Mn": -0.008, "N1": -0.003}}}, "structure": {"cell": {"a": 10.846, "b": 3.301, "c": 7.569, "beta": 100.84}, "sites": [["K", "4i", 0.1479, 0, 0.1401], ["Li", "4i", 0.1909, 0, 0.5495], ["Mn", "4i", 0.4461, 0, 0.3391], ["N", "4i", 0.1002, 0, 0.7644], ["N", "4i", 0.3858, 0, 0.5555]], "relaxed_in": "r²SCAN", "starting_structure": "a calculated one from the Alexandria database"}, "ground_state": {"method": "r²SCAN", "program": "dft", "energy_above_hull_meV_per_atom": 34, "magnetic_order": "antiferromagnetic"}, "notes_on_the_results": {"notes": ["Spin–orbit coupling is added to the collinear state by second variation. In r²SCAN the spin moments within atomic spheres are Mn ±2.08, N1 ±0.16 μB.", "The easiest direction comes out as b. Spins along [0.47 0 1] cost 0.054 meV per magnetic atom more, and along [1 0 −0.79], the hardest, 0.180. The barrier between the first two is K = 0.131 MJ/m³, to within about 0.203 from the k-points and how they are summed. K is too near its error, so which direction is easier isn't settled.", "In meV per magnetic atom, the energy along [0.47 0 1] less that along b is made of +0.009 from spin–orbit coupling in second variation with smearing, +0.004 from removing the smearing and +0.041 from the dipolar fields between the atoms (without a sample's shape). Half the change in each element's spin–orbit energy is K −0.001, Li +0.000, Mn +0.004, N +0.005. That splits what two elements cause together equally between them, and would add up to the first part if second order were exact. The shares leave out what removing the smearing adds, so they are at best a rough guide to which element causes the anisotropy.", "Orbital moments are means over a site's atoms, projected on orthogonalised (Löwdin) atomic orbitals, in second variation, and positive where parallel to the atom's spin.", "The dipolar part is summed over the spin density of the run without spin–orbit coupling. It leaves out each atom's field on itself, taking an atom to be all the points that lie nearest to it. With touching spheres as the atoms, it would be +0.037 meV per magnetic atom, in place of +0.041.", "In its projected form, r²SCAN sees the spin density only along the direction that is being tested, so a tilt of the spins away from that direction has no exchange field.", "The finest k-mesh has 8,748 points. The directions' energies are summed on it by tetrahedra, which have no smearing but converge more slowly with the k-mesh. The density, the spin and orbital moments and the elements' shares have a Gaussian smearing of 0.1 eV. The PAW data and the cutoff, of 561 eV, are the defaults of the DFT code.", "The remaining notes are on the crystal's structure and ground state.", "Without a U, r²SCAN may turn an insulating nitride with moments into a metal: in our tests HSE06 opened a gap of over 0.3 eV in 12 of 40 such metals."]}, "run_times": {"this_property": ["r²SCAN single point (10 atoms, 324 k-points, spin-polarised): 37 s on 4 vCPUs (Intel Xeon).", "NumPy and SciPy, dipolar sum over the spin density: 5 s on 4 vCPUs (Intel Xeon).", "r²SCAN single point with force-theorem magnetic anisotropy, continued from the converged state, 2 runs (10 atoms, 324 k-points, spin-polarised): 5.9 min (2,592-point k-mesh for the non-self-consistent bands) and 15 min (8,748-point k-mesh for the non-self-consistent bands) on 4 vCPUs (Intel Xeon).", "Together these used 85 vCPU-minutes."]}}